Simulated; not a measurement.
{"formula": "CsRb2ZrCl8", "space_group": "P2/m", "property": "magnetic ground state among collinear orders", "method": {"name": "r²SCAN+rVV10", "program": "dft", "known_error": "On insulators without a U in our tests, it told rightly whether a magnet has a net moment or is an antiferromagnet in 124 of 135, missed measured ordered moments by 0.4 μB on average, and gave an order to 9 of 22 that really have none. Its competing phases and elements may have used any of our builds. Put on one zero, their energies agreed within 0.13 meV per atom in nine of ten, but about one magnetic run in fifty ended in another state."}, "notes": ["The moments are spins alone, and a site's is that within a sphere whose radius is about 0.4 of its atom's shortest bond.", "A label such as Cl2 counts that element's sites, in the structure's order."], "caution": "Some of these results are doubtful; see the notes after them.", "structure": {"cell": {"a": 5.73, "b": 7.007, "c": 9.324, "beta": 107.1}, "sites": [["Cs", "1a", 0, 0, 0], ["Rb", "2n", 0.3571, 0.5, 0.689], ["Zr", "1c", 0, 0, 0.5], ["Cl", "2m", 0.3572, 0, 0.7286], ["Cl", "2n", 0.2315, 0.5, -0.0009], ["Cl", "4o", 0.1774, 0.2493, 0.3768]], "relaxed_in": "r²SCAN+rVV10", "starting_structure": "a calculated one from the Alexandria database"}, "values": {"magnetic_order": "antiferromagnetic", "kind_of_order_is_decided_in_this_method": true, "net_moment_μB_per_formula_unit": 0.0, "site_moments_μB": {"Cl2": [0.25, -0.25]}, "list_of_orders": [{"order": "the ground state's order (spins opposed in all of the Cl2–Cl2 pairs at 2.96 Å)", "energy_meV_per_magnetic_atom": -8.2}, {"order": "parallel spins (0.1 μB on Cl)", "energy_meV_per_magnetic_atom": 0}]}, "ground_state": {"method": "r²SCAN+rVV10", "program": "dft", "energy_above_hull_meV_per_atom": 48}, "notes_on_the_results": {"notes": ["By their coarse meshes of k-points, the list's energies can be several meV off.", "Spins are parallel out to 2.66 Å, and opposed in all of the Cl2–Cl2 pairs at 3.07 Å. The spins form (100) layers 2.5 to 2.9 Å apart, two up and two down.", "This is the lowest state found from six collinear starts. The list's distances and energies, per magnetic atom, are from rougher runs with fewer k-points, on the structure relaxed from parallel spins. With the two compared states relaxed and with the full k-points, this state lies 12.3 meV per magnetic atom below parallel spins. In the list, the state at 0 is a metal. The atoms that count as magnetic here are 1/4 of the Cl.", "Where a spin is spread over several atoms, as here, the gap in r²SCAN+rVV10 was typically about half of HSE06's in our tests."]}}